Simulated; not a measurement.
{"property": "capture of carriers at a defect's level", "host": "4H-SiC", "formula": "SiC", "space_group": "P6_3mc", "defect": "N on a site of C next to a vacancy of C", "symbol": "N_C–v_C", "level": "(+1/0)", "lies_on": "the hexagonal site of C and the quasi-cubic site of C", "method": "Every value is calculated by DFT, and not measured, in our plane-wave PAW DFT code. Each is under its method's name: the screened hybrid HSE06; DD-r²SCAN, which is r²SCAN with a share of 1/ε∞ = 0.151 of unscreened exact exchange; the middle-range hybrid HISS; or plain r²SCAN, whose gap is too narrow. The cell has 160 sites, on r²SCAN's lattice, with a shifted 2×2×2 k-mesh and smooth cutoffs centred on 480 eV (HSE06 and HISS) and 510 eV (DD-r²SCAN and r²SCAN). Each charge's start came from a search of many sites, shapes and spins in r²SCAN and HSE06, on an earlier build. HSE06 relaxed those starts. To find two states that a downhill path joins, one charge's structure is then given the other charge and relaxed. Each method relaxed both states at those spins, and followed each along the line through the minima, with closed shells kept unpolarised. Lower electronic states were searched for at both minima's structures, and not at the other points. The points take a looser SCF tolerance than the default, which moved a test's energy by under 0.2 meV. Where the carrier leaves its orbital on the defect, the difference of the two curves is extended as a straight line. Levels have Kumagai and Oba's correction (Phys. Rev. B 89, 195205), and count from that method's own band edges. The ions beyond the cell are added, as a second vibration that a point charge displaces, to the relaxation energies, Huang–Rhys factors, light, barriers and cross-sections. Cross-sections follow Alkauskas, Yan and Van de Walle (Phys. Rev. B 90, 075202), on each method's anharmonic curves. All take HSE06's electron–phonon coupling with the bands within 26 meV of the edge, uncorrected for the cell's charge, and a point charge's Sommerfeld factor at HSE06's harmonic mean mass. That analysis is by our own code. There is no spin–orbit coupling, dispersion term, vibrational entropy or narrowing of the gap by vibrations.", "lab_check": {"result": "This kind missed most of the marks that were set before it was compared with measurements. Only its levels passed. The figures are HSE06's, mostly for Si, Ge and GaN, and no gate oxide or silicon nitride was checked.", "levels": "Passed in HSE06 and DD-r²SCAN, and missed in the other two. 55 of 57 were found, and missed by 0.13 eV on average (10% of the gap), and by up to 0.67. DD-r²SCAN's missed by 0.13, HISS's by 0.18 and r²SCAN's by 0.28. Differences within a host missed by 0.14 eV, which is 90% of their mean size, though those over 0.2 eV had the right sign in 93% of pairs. The only three in oxides (Ga₂O₃ and ZnO) were all about 0.4 eV too shallow (34 to 71% of their depth). HSE06's gaps of GaN and AlN are 8% too narrow, and the other hybrids' 5 to 16% too wide. Oxides' gaps may be further off.", "relaxation_energies": "Missed. 20 were too large by 0.17 eV on average (53% of the measured mean), as an offset and not a factor, and the other hybrids' were larger still. In GaN about 0.07 eV of that comes from how the measured ones are defined. Changes within a host were good to 28%, and those over 0.1 eV had the right sign in 96% of pairs. Ten phonon energies were 37% too low, largely as they leave out the ions beyond the cell.", "light": "Missed. All 16 energies were too low, by 0.45 eV on average (17%; DD-r²SCAN's missed by 12% and HISS's by 11%) and by up to 1.3 in ZnO, though changes over 0.2 eV within a host all had the right sign. Ten widths in GaN were within 11% on average, but their order was unreliable.", "cross_sections": "Missed badly. 30 of 44 got a value. The 16 that release under three times their relaxation energy were off by a median factor of 10, and by up to 10⁵. The other 14 were off by a median factor of about 6,000, and by up to 10¹⁰ or more, nearly all too low, as were all 7 at attractive centres.", "barriers": "Missed. The cross-sections' own had a value for only 11, which missed by 0.02 eV on average, or as much as their size. Of the 16 classical barriers on the curves, 8 were under 0.1 eV, and the rest were 0.12 to 2.3 eV. So a high barrier or a small cross-section here doesn't show that the real capture is slow."}, "known_error": "A random sample, of 69 levels of 25 defects, was repeated in HSE06 in a cell about twice as large, at one k-point. In gaps over 2 eV the levels moved by 0.3% of the gap on average, the relaxation energies by 1.5% of their mean and the barriers by 5% of theirs. In narrower gaps those were 1.3%, 7% and 27%, the last mostly in a few cases. Cross-sections typically moved under twofold, but at worst by over 10⁵ (in Ge). By the later, fuller set of those repeats, about one in nine distances between the minima, and one in seven Huang–Rhys factors, moved by 10% or more. Searching 26 crossings in all coordinates changed their barriers by about 20% of their mean, and lowered 5 by over 0.1 eV. In a small cell, VASP's HSE06 repeated 172 sums of the two relaxation energies to 0.3% of their mean in the wider gaps, and to 0.5% in the narrower. In one more it ended in another electronic state, and was 55% higher. A barrier that rests on an extended curve is rough. Searching 61 defects again, with three times the random moves, found a lower state at 7 of their 183 stable charges (4%).", "definitions": "Q is the mass-weighted distance along the straight line from the higher charge's minimum (x = 0) to the lower's (x = 1). A charge's relaxation energy is its energy at the other's structure above its own minimum. Its phonon energy is from the cell's curvature along Q about that minimum, and its Huang–Rhys factor counts the phonons in its relaxation. A barrier on the curves is the least classical energy at which the two states meet, with the carrier at its band's edge. Tunnelling or a crossing off the line can make a real activation energy far lower, and a repulsive centre's field adds to it. Marcus's is (released − λ)²/4λ, for the mean relaxation energy λ, where the two are within twofold. A capture is inverted if it releases more than the final charge's relaxation energy. Light's energies are vertical ones, between the level and that band's edge. They're given where they lie in the gap and both charges keep the carrier on the defect, and don't show that it glows. A width is at half height, for a Gaussian. It takes one vibration along the line for all those in the cell, and so is narrower than they would give wherever soft and stiff ones both take part. A cross-section is for direct capture by many phonons alone, into one final structure, and is the coefficient over √(3kT/m), with the density-of-states mass. It leaves out capture through excited or hydrogen-like states, other vibrations, Auger capture and light, so a real one can be far larger. The carrier is taken to be in its band, though many oxides trap holes by themselves. A host's atom between the sites, with an empty site beside it, has sometimes just swung aside by about 1 Å, with its bonds whole. A small v is a vacancy.", "notes_with_values_in_HSE06_unless_they_name_another_method": ["Some of these results are doubtful; see the notes after them."], "band_gap_eV": {"HSE06": 3.14, "DD-r²SCAN": 3.5, "HISS": 3.68, "r²SCAN": 2.61}, "level_above_valence_band_eV": {"HSE06": 1.68, "DD-r²SCAN": 1.75, "HISS": 1.98, "r²SCAN": 1.25}, "distance_between_the_minima_u½Å": {"HSE06": 1.63, "DD-r²SCAN": 1.64, "HISS": 1.65, "r²SCAN": 1.63}, "longest_move_of_an_atom_Å": {"HSE06": 0.22, "DD-r²SCAN": 0.22, "HISS": 0.22, "r²SCAN": 0.22}, "part_of_each_relaxation_energy_from_ions_beyond_the_cell_eV": 0.09, "states": [{"charge": 1, "net_spin_μB": 0, "structure_in_HSE06": "One N lies on a 4-fold site of C, with 3 Si at 1.79 to 1.81 Å. A 4-fold site of C is empty, 3.22 Å from the N. Of the host's other atoms, these have drawn together: Si–Si from 3.08 to 2.41 Å.", "relaxation_energy_eV": {"HSE06": 0.56, "DD-r²SCAN": 0.56, "HISS": 0.62, "r²SCAN": 0.51}, "phonon_energy_meV": {"HSE06": 38, "DD-r²SCAN": 38, "HISS": 40, "r²SCAN": 37}, "Huang_Rhys_factor": {"HSE06": 13.0, "DD-r²SCAN": 13.0, "HISS": 14.0, "r²SCAN": 12.0}}, {"charge": 0, "net_spin_μB": 1, "structure_in_HSE06": "One N lies on a 4-fold site of C, with 3 Si at 1.79 to 1.80 Å. A 4-fold site of C is empty, 3.25 Å from the N. Of the host's other atoms, these have drawn together: Si–Si from 3.08 to 2.37 Å.", "relaxation_energy_eV": {"HSE06": 0.59, "DD-r²SCAN": 0.6, "HISS": 0.64, "r²SCAN": 0.57}, "phonon_energy_meV": {"HSE06": 42, "DD-r²SCAN": 42, "HISS": 43, "r²SCAN": 41}, "Huang_Rhys_factor": {"HSE06": 13.0, "DD-r²SCAN": 13.0, "HISS": 13.0, "r²SCAN": 12.0}}], "electron_capture": {"reaction": "N_C–v_C(+1) + e⁻ → N_C–v_C(0)", "centre": "attractive", "energy_released_eV": {"HSE06": 1.46, "DD-r²SCAN": 1.75, "HISS": 1.7, "r²SCAN": 1.36}, "barrier_rests_on_an_extended_curve_in": "HSE06, DD-r²SCAN, HISS and r²SCAN", "Marcus's_barrier_eV": {"HSE06": 0.34, "DD-r²SCAN": 0.59, "HISS": 0.46, "r²SCAN": 0.31}, "emitted_light_eV": {"HSE06": 0.87, "DD-r²SCAN": 1.15, "HISS": 1.06, "r²SCAN": 0.79}, "its_width_at_0_K_eV": {"HSE06": 0.4, "DD-r²SCAN": 0.41, "HISS": 0.41, "r²SCAN": 0.39}, "absorbed_light_that_frees_the_carrier_eV": {"HSE06": 2.02, "DD-r²SCAN": 2.31, "HISS": 2.32, "r²SCAN": 1.87}, "doubts_on_the_cross_section": "An attractive centre often captures much faster through its hydrogen-like states.", "direct_multiphonon_cross_section_at_300_K_cm²": {"HSE06": 5.5e-19, "DD-r²SCAN": 8.8e-21, "HISS": 4.1e-20, "r²SCAN": 1.6e-18}, "its_range_among_the_hybrids_in_decades": 1.8, "in_HSE06": {"coupling_eV_per_u½Å": 0.0037, "coupling_taken_at": "N_C–v_C(0)", "Sommerfeld_factor_at_300_K": 9.5, "coefficient_at_300_K_cm³_per_s": 1.1e-11, "cross_section_cm²": {"150 K": 4e-19, "450 K": 1.1e-18}, "its_activation_energy_near_300_K_eV": 0.03}}, "hole_capture": {"reaction": "N_C–v_C(0) + h⁺ → N_C–v_C(+1)", "centre": "neutral", "energy_released_eV": {"HSE06": 1.68, "DD-r²SCAN": 1.75, "HISS": 1.98, "r²SCAN": 1.25}, "barrier_rests_on_an_extended_curve_in": "DD-r²SCAN and r²SCAN", "Marcus's_barrier_eV": {"HSE06": 0.54, "DD-r²SCAN": 0.58, "HISS": 0.73, "r²SCAN": 0.24}, "emitted_light_eV": {"HSE06": 1.13, "DD-r²SCAN": 1.19, "HISS": 1.36, "r²SCAN": 0.74}, "its_width_at_0_K_eV": {"HSE06": 0.39, "DD-r²SCAN": 0.39, "HISS": 0.41, "r²SCAN": 0.37}, "absorbed_light_that_frees_the_carrier_eV": {"HSE06": 2.27, "DD-r²SCAN": 2.35, "HISS": 2.62, "r²SCAN": 1.82}, "doubts_on_the_cross_section": "In HSE06 the capture releases over three times its relaxation energy, where one vibration gives far too little, and other routes usually take over.", "direct_multiphonon_cross_section_at_300_K_cm²": {"HSE06": 1.4e-19, "DD-r²SCAN": 3.9e-20, "HISS": 5.1e-21, "r²SCAN": 3.2e-17}, "its_range_among_the_hybrids_in_decades": 1.4, "in_HSE06": {"coupling_eV_per_u½Å": 0.04, "coupling_taken_at": "N_C–v_C(+1)", "Sommerfeld_factor_at_300_K": 1.0, "coefficient_at_300_K_cm³_per_s": 1.3e-12, "cross_section_cm²": {"150 K": 7.3e-20, "450 K": 3.6e-19}, "its_activation_energy_near_300_K_eV": 0.05}}, "agreement_between_methods": {"the_level_lies": {"in the gap's upper half": "HSE06 and HISS", "in the gap's lower half": "DD-r²SCAN and r²SCAN"}, "the_lower_barrier_on_the_curves_is": {"the electron's": "HSE06, DD-r²SCAN, HISS and r²SCAN"}, "the_electron's_capture_is": {"inverted": "HSE06, DD-r²SCAN, HISS and r²SCAN"}, "the_hole's_capture_is": {"inverted": "HSE06, DD-r²SCAN, HISS and r²SCAN"}, "range_of_λ_among_the_hybrids_as_percent_of_its_mean": 10}, "atoms_in_HSE06": {"orbital_that_takes_the_carrier": "By Löwdin's projections at x = 0.5 and one k-point, which can make like atoms differ, it has 25% on Si6 (mostly p), 24% on Si5 (mostly p) and 7% on Si1 (mostly p), and 7% on the half of the atoms that is furthest from the defect.", "bonds_and_near_distances_that_change_most_Å_from_+1_to_0": ["Si5–Si1 2.896 → 2.628", "Si1–Si6 2.899 → 2.634", "Si1–C2 1.915 → 2.012", "Si1–C1 1.915 → 2.012", "Si7–Si6 3.343 → 3.252", "Si5–Si7 3.339 → 3.249", "Si8–C4 1.925 → 1.874", "Si9–C3 1.926 → 1.875"], "shortest_distances_between_a_vacancy's_neighbours_Å": ["Si–Si 2.41 → 2.37 (3.08 in the perfect crystal)", "Si–Si 2.90 → 2.63 (3.08 in the perfect crystal)", "Si–Si 2.90 → 2.63 (3.08 in the perfect crystal)", "Si–Si 3.14 → 3.15 (3.08 in the perfect crystal)", "Si–Si 3.34 → 3.25 (3.08 in the perfect crystal)", "Si–Si 3.34 → 3.25 (3.08 in the perfect crystal)"], "columns": "atom | place at x = 0, in Å from the defect's middle | move to x = 1, in Å | moments at x = 0 and 1, in μB | Bader charges likewise", "nearest_atoms": ["N1 | -0.76 -0.44 1.35 | 0.00 0.00 0.03 | 0.00 -0.01 | -2.32 -2.33", "Si1 | -0.48 -0.28 -1.27 | 0.18 0.10 0.06 | 0.00 0.12 | 1.43 1.36", "Si2 | 0.73 0.42 1.85 | 0.00 0.00 -0.01 | 0.00 0.01 | 2.93 2.93", "Si3 | -2.28 0.43 1.81 | 0.01 0.00 0.00 | 0.00 0.00 | 2.92 2.93", "Si4 | -0.77 -2.19 1.81 | 0.00 0.00 0.00 | 0.00 0.00 | 2.92 2.93", "Si5 | 0.76 2.25 -0.61 | -0.10 -0.05 -0.04 | 0.00 0.19 | 2.31 2.11", "Si6 | 2.33 -0.47 -0.61 | -0.09 -0.06 -0.04 | 0.00 0.20 | 2.31 2.11", "Si7 | 0.58 0.34 -3.34 | 0.04 0.02 0.02 | 0.00 0.03 | 2.12 1.97", "C1 | -0.71 -2.18 -1.39 | 0.02 0.04 0.01 | 0.00 0.04 | -2.79 -2.75", "C2 | -2.24 0.47 -1.39 | 0.04 0.00 0.01 | 0.00 0.04 | -2.79 -2.75", "C3 | -0.76 3.07 -1.36 | -0.04 0.06 0.00 | 0.00 0.05 | -2.81 -2.85", "C4 | 2.28 -2.19 -1.36 | 0.03 -0.07 0.00 | 0.00 0.05 | -2.81 -2.85", "Si8 | 3.84 -3.11 -0.72 | 0.00 -0.02 0.00 | 0.00 0.02 | 2.83 2.86", "Si9 | -0.77 4.88 -0.72 | -0.01 0.01 0.00 | 0.00 0.02 | 2.83 2.85"]}, "curves_in_HSE06": {"columns": "x | Q in u½Å | the cell's energy in eV above its own minimum, of N_C–v_C(+1) | of N_C–v_C(0). Brackets mark a point that the curve leaves out, as one charge's electrons are changing their state there or before it, and a dash one that wasn't obtained.", "points": ["-2.38 | -3.88 | 2.596 | –", "-1.75 | -2.84 | 1.400 | –", "-1.14 | -1.86 | 0.599 | (1.688)", "-0.55 | -0.89 | 0.139 | 1.122", "0.00 | 0.00 | 0.000 | 0.499", "0.25 | 0.41 | 0.029 | 0.289", "0.50 | 0.81 | 0.116 | 0.133", "0.75 | 1.22 | 0.262 | 0.034", "1.00 | 1.63 | 0.467 | 0.000", "1.51 | 2.46 | 1.073 | 0.154", "2.00 | 3.25 | 1.890 | 0.617", "2.48 | 4.03 | (2.959) | 1.416", "2.97 | 4.83 | (4.374) | 2.630"]}, "host_crystal": {"primitive_cell_Å": ["3.0779 0.0000 0.0000", "-1.5390 2.6655 0.0000", "0.0000 0.0000 10.0772"], "supercell_matrix": [[0, 4, 0], [2, -1, -1], [-5, -2, 0]], "nearest_image_Å": 12.3, "means_over_directions_in_r²SCAN": {"optical_permittivity": 6.64, "static_permittivity": 10.0, "mean_longitudinal_optical_phonon_meV": 121}, "masses_of_one_band_and_valley_in_HSE06": {"electron": {"density_of_states": 0.35, "harmonic_mean": 0.34}, "hole": {"density_of_states": 1.6, "harmonic_mean": 0.68}}}, "notes_on_the_results": {"notes_with_values_in_HSE06_unless_they_name_another_method": ["This N_C–v_C(+1) lies 0.07 eV above the lowest that was found at that charge, and so is metastable. The level between the two charges' lowest states is at 1.75 eV from the valence band's edge."]}, "run_times": ["HSE06 relaxation and search for lower electronic states in our DFT code, 4 runs (159 atoms): 23 to 42 s each on one H100.", "HSE06 in our DFT code: both charges' relaxations, the points of both curves, and the searches for lower electronic states (159 atoms): 194 s on one H100.", "HSE06 relaxation of the perfect supercell, and band edges in the primitive cell, in our DFT code (160 atoms): 14 s on one H200.", "HSE06 electron–phonon couplings with the band edges in our DFT code (159 atoms): 136 s on one H100.", "DD-r²SCAN in our DFT code: both charges' relaxations, the points of both curves, and the searches for lower electronic states (159 atoms): 279 s on one H100.", "DD-r²SCAN relaxation of the perfect supercell, and band edges in the primitive cell, in our DFT code (160 atoms): 15 s on one H200.", "HISS in our DFT code: both charges' relaxations, the points of both curves, and the searches for lower electronic states (159 atoms): 233 s on one H100.", "HISS relaxation of the perfect supercell, and band edges in the primitive cell, in our DFT code (160 atoms): 38 s on one H200.", "r²SCAN in our DFT code: both charges' relaxations, the points of both curves, and the searches for lower electronic states (159 atoms): 1,307 s on 32 vCPUs (AMD EPYC 9755).", "r²SCAN relaxation of the perfect supercell, and band edges in the primitive cell, in our DFT code (160 atoms): 17 s on 32 vCPUs (AMD EPYC)."]}